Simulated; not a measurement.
{"formula": "Pb3Zr2TiO9", "space_group": "Cm", "property": "refractive index and optical absorption", "method": {"name": "r²SCAN by independent particles, moved to HSE06's gap, without excitons, local fields, phonons or spin–orbit coupling", "program": "dft", "known_error": "In our tests on 54 crystals with direct gaps over 1.2 eV, it missed the refractive index measured below the gap by 3% on average, while Abbe numbers were about a quarter too high, and absorption near the edge was often only half the measured."}, "notes": ["If p, d or f levels of Pb form a band edge, spin–orbit coupling mixes them, which can shrink the spread between polarisations.", "The onsets share the error of HSE06's gap. In our tests on 25 oxides of early transition metals to which it gave 2 to 4 eV, HSE06 missed the measured gap, mostly an edge of absorption, by 0.4 eV on average, and was usually too wide.", "Coordinates of k are in the reciprocal axes of the conventional cell.", "The remaining notes are on the crystal's structure and ground state.", "In a wide-gap oxide of Ti, V, Nb, Ta, Mo or W, the gap in r²SCAN is typically 0 to 15% below the measured edge of absorption, by our tests.", "With spin–orbit coupling a gap in r²SCAN is usually too narrow, so it needn't be nearer the real one than the gap without."], "caution": "Some of these results are doubtful; see the notes after them.", "values": {"refractive_index_at_long_wavelengths": 2.32, "electronic_permittivity": 5.39, "refractive_index_at_589_nm": 2.4, "refractive_index_at_589_nm_by_polarisation": {"at 20° from a": 2.35, "at 20° from c": 2.42, "along b": 2.44}, "birefringence_at_long_wavelengths": 0.072, "birefringence_at_589_nm": 0.087, "abbe_number": 22, "onset_of_direct_absorption_at_1_per_μm_eV": 3.98, "onset_above_band_gap_eV": 0.04, "onset_of_direct_absorption_at_10_per_μm_eV": 4.61, "direct_absorption_at_589_nm_per_μm": 0, "efficiency_of_an_ideal_solar_cell_0.5_μm_thick_by_direct_absorption_percent": 0.0}, "structure": {"cell": {"a": 5.96, "b": 5.84, "c": 12.179, "beta": 90.65}, "sites": [["Pb", "2a", 0, 0, 0], ["Pb", "2a", 0.0036, 0, 0.3425], ["Pb", "2a", 0.0024, 0, 0.6864], ["Zr", "2a", 0.4472, 0, 0.1843], ["Zr", "2a", 0.4486, 0, 0.5276], ["Ti", "2a", 0.4715, 0, 0.8564], ["O", "2a", 0.3997, 0, 0.0159], ["O", "2a", 0.403, 0, 0.7053], ["O", "2a", 0.4046, 0, 0.3602], ["O", "4b", 0.1586, 0.2517, 0.8633], ["O", "4b", 0.1656, 0.2363, 0.1965], ["O", "4b", 0.1679, 0.2369, 0.5393]], "relaxed_in": "r²SCAN", "starting_structure": "a calculated one from the Materials Project"}, "ground_state": {"method": "r²SCAN", "program": "dft", "energy_above_hull_meV_per_atom": 32, "magnetic_order": "none"}, "notes_on_the_results": {"notes": ["Every transition is moved up by 0.68 eV, which makes the least direct gap 3.93 eV, as in HSE06. That is also its band gap.", "The transition across r²SCAN's least direct gap, at the zone-boundary point k = (0, 0, 0.5), is allowed: its Kane energy 2|p|²/m is 1.72 eV, as a mean over polarisations.", "Some polarisation reaches 1 per μm at 3.93 eV, and at 4.22 eV all of them do, a spread of 0.28 eV. The first polarisation lies along c and the last along a, 90° apart.", "Up to 11 eV, the mean ε₂, smoothed, has a peak of 9.7 at 6.7 eV.", "Spin–orbit coupling, which is left out, narrows the least direct gap by 0.23 eV, and may move the onsets by as much."]}, "run_times": {"this_property": ["HSE06 single point with band energies (15 atoms, 36 k-points, bands at 3 k-points): 28 s on 16 vCPUs (AMD EPYC).", "r²SCAN single point with independent-particle optics, 2 runs (15 atoms, 98 k-points): 38 s (1 k-point for the optics, 40 empty bands) and 6.6 min (61 empty bands) on 4 vCPUs (AMD EPYC).", "Together these used 36 vCPU-minutes."]}}